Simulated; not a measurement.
{"formula": "Dy(IO3)3", "space_group": "P2_1/c", "property": "point defect", "of": {"defect": "S on O's site", "site": ["O", "4e", 0.3664, 0.6633, 0.0474]}, "method": {"name": "DD-RSH-CAM supercell at one k-point, with the atoms held where r²SCAN left them after a search in PBEsol, and corrected for its size", "program": "VASP 6.6.1, with our DFT code for the band gap and the permittivities, and pydefect 0.10.1 for the correction"}, "notes": ["No charge more positive than +4 was calculated, though it may reach one, so a level may be missing. An electron that might trap itself beside it wasn't sought. Only the nearest neighbours are listed, so longer bonds may be left out.", "In our tests on nine oxides of Zn, Cd or main-group metals, DD-RSH-CAM's gap was always wider than the measured one, by 0.7 eV on average. So this gap may be too wide, and levels may lie nearer one edge or both than is given.", "The remaining notes are on the crystal's structure and ground state.", "Dy is calculated as trivalent, with its 4f electrons held in the core, so their moment and levels are left out. Its PAW file is pslibrary's, regenerated with an added f projector that was set by agreement with VASP.", "The gap in r²SCAN is usually too narrow, but the 4f levels that are left out, above all Pr's and Tb's, can really lie inside a wide gap, and make the real one narrower still.", "The ground state's values with spin–orbit coupling are our DFT code's without it, plus the changes that VASP finds in r²SCAN, since our DFT code can't add it with our PAW files that hold 4f electrons in the core."], "caution": "Some of these results are doubtful; see the notes after them.", "structure": {"cell": {"a": 7.072, "b": 8.544, "c": 13.354, "beta": 99.3}, "sites": [["Dy", "4e", 0.17, 0.2426, 0.1452], ["I", "4e", 0.1641, 0.704, 0.1107], ["I", "4e", 0.2683, 0.025, 0.8894], ["I", "4e", 0.3298, 0.5448, 0.8558], ["O", "4e", 0.0206, 0.5268, 0.3893], ["O", "4e", 0.0313, 0.167, 0.4915], ["O", "4e", 0.1503, 0.6971, 0.8233], ["O", "4e", 0.1489, 0.5236, 0.1807], ["O", "4e", 0.2217, 0.2119, 0.8234], ["O", "4e", 0.3221, 0.0847, 0.0201], ["O", "4e", 0.3369, 0.0307, 0.2296], ["O", "4e", 0.3664, 0.6633, 0.0474], ["O", "4e", 0.4675, 0.1716, 0.6399]], "relaxed_in": "r²SCAN", "starting_structure": "a calculated one from the Materials Project"}, "values": {"host_band_gap_eV": 6.32, "stable_charges": null, "transition_levels": [{"charges": "+4/+3", "above_valence_band_eV": 2.22, "below_conduction_band_eV": 4.1}, {"charges": "+3/0", "above_valence_band_eV": 2.45, "below_conduction_band_eV": 3.87}, {"charges": "0/-2", "above_valence_band_eV": null, "below_conduction_band_eV": null}]}, "ground_state": {"method": "r²SCAN", "program": "our DFT code", "energy_above_hull_meV_per_atom": 0, "magnetic_order_without_4f_moments": "none"}, "notes_on_the_results": {"notes": ["Charges from +4 to −2 were calculated, in a supercell of 104 atoms whose images lie 11.1 Å apart. There, at one mean-value k-point, away from Γ, VASP relaxed 25 defect structures with PBEsol, and then, with r²SCAN, the best at each charge that the defect held. A relaxation stops, often at its first step in the second functional, once it is predicted to gain under 4 meV more in the first or 8 meV in the second, and that gain is counted. One that runs out of steps may have up to 50 meV left. The size correction (after Kumagai and Oba) uses a static permittivity of 8.3 to 9.8 by axis. Of three sites it is on the one that is lowest at a charge of 0, by 0.61 and 0.95 eV in PBEsol. Its other charges were started only there, and on another site its levels may differ. Of the nine sites that O has, only three were calculated.", "VASP then ran DD-RSH-CAM on eight of the defect's structures and on the perfect cell, with the atoms held. Those are the states that were stable in r²SCAN or might become so, and the hybrid hasn't tested any other charge. The valence-band top is the perfect cell's highest level, moved by r²SCAN's step from its k-point to the true top, and the gap of 6.3 eV is DD-RSH-CAM's by our DFT code. These values leave out spin–orbit coupling, which narrows the ground state's gap by 0.05 eV. The 4f electrons of Dy are held in the core, so any band edge, level or trapping that they would bring is left out. DD-RSH-CAM's share of exact exchange falls from 100% at short range to 27% at long range, which is the inverse of the crystal's electronic permittivity, and is half way between at 0.4 Å.", "The study in r²SCAN has these doubts. At a charge of −2, but for the move of the conduction-band bottom to HSE06's, electrons are bound hardly more deeply than in the perfect crystal, if at all, and may lie on the host. So that charge isn't counted. Whether a charge more negative than 0 is stable isn't known, since that turns on an energy that this method can't give. The hybrid ran only on its structures, so a level beside a charge of −2 isn't settled here either.", "As the Fermi level rises through the gap, the defect's charge seems to go from +4 to +3, then 0, then −2. (+4/+3) lies 2.22 eV above the valence-band top and 4.10 eV below the conduction-band bottom. (+3/0) lies 2.45 eV above the valence-band top and 3.87 eV below the conduction-band bottom. It takes more than one electron at once (negative U), and there the charge +2 lies 0.08 eV higher and +1 lies 0.98 eV higher. (0/−2) isn't settled, and came out 4.43 eV above the valence-band top and 1.90 eV below the conduction-band bottom. It takes more than one electron at once (negative U), and there the charge −1 lies 0.89 eV higher.", "Counting from the valence-band top, the study from r²SCAN's energies, in HSE06's gap of 4.9 eV, has (+4/+2) at 1.36 eV; (+2/0) at 1.57 eV; (0/−2) at 3.26 eV. That puts (+4/+2) 3.54 eV, (+2/0) 3.33 eV and (0/−2) 1.64 eV below HSE06's conduction-band bottom. Not all of that study's levels are settled.", "At a charge of 0, it has 1 I at 2.27 Å, where O had 1 I at 1.81 Å, and lies 0.5 Å off the site. At a charge of −2, it has 4 I at 2.72 to 3.05 Å and 5 O at 3.03 to 3.25 Å, where O had 3 I at 1.81 to 2.92 Å and 4 O at 2.78 to 3.31 Å, and lies 0.5 Å off the site, and 2 O atoms have moved 0.9 Å off their sites. At a charge of +3, with one unpaired electron and 62% of the atoms' spin on one S and one O, it has 2 O at 1.50 to 1.54 Å, where O had 1 I at 1.81 Å (of which 1 I is now 2.79 Å away), and lies 0.9 Å off the site, and one O atom has moved 1.5 Å towards the defect's site. At a charge of +4, it has 2 O at 1.47 to 1.50 Å, where O had 1 I at 1.81 Å (of which 1 I is now 2.64 Å away), and lies 1.0 Å off the site, and 2 O atoms have moved 1.0 to 1.3 Å towards the defect's site.", "At a charge of +4, DD-RSH-CAM leaves a force of 3.0 eV/Å, net of any in the perfect cell, on an atom, so that state might gain up to some tenths of an eV by relaxing.", "Another form of this crystal is 5 meV per atom lower, so this one may be unstable to a distortion that this supercell can't hold."], "on_the_method": {"known_error": "This sort of defect wasn't checked systematically, but donors' levels deeper than 0.1 eV were 0.4 eV from measured ones on average, and anion vacancies' 0.2 eV."}}, "run_times": {"this_property": ["Our DFT code, r²SCAN DFPT permittivity and Born charges with their ground state (52 atoms, 18 k-points, 32-point k-mesh for the field's response in a reduced basis): 13 min on 16 vCPUs (AMD EPYC).", "Our DFT code, RPA@r²SCAN dielectric matrix at one q-point with its ground state (52 atoms, 2 k-points, 3,322 empty bands, 100 eV screening cutoff): 7.1 min on 16 vCPUs (Intel Xeon).", "Our DFT code, DD-RSH-CAM single point (52 atoms, 12 k-points): 9.6 min on 32 vCPUs (Intel Xeon).", "Our DFT code, DD-RSH-CAM's screened stand-in single point with band energies (52 atoms, 12 k-points, bands at 3 k-points): 11 min on 32 vCPUs (Intel Xeon).", "Our DFT code, r²SCAN single point (52 atoms, 18 k-points): 11 s on 16 vCPUs (AMD EPYC).", "Our DFT code, HSE06 single point with band energies (52 atoms, 12 k-points, bands at 3 k-points): 6.0 min on 32 vCPUs (AMD EPYC).", "Our DFT code, r²SCAN single point with band energies (52 atoms, 24 k-points, bands at 4 k-points): 29 s on 16 vCPUs (AMD EPYC).", "Our DFT code, r²SCAN DFPT Γ-point phonons, permittivity and Born charges with their ground state (52 atoms, 18 k-points, 32-point k-mesh for the field's response in a reduced basis): 1.8 h on 16 vCPUs (AMD EPYC).", "pydefect, finite-size charge corrections, 40 runs: 1 to 5 s each on 4 vCPUs, summing to 94 s.", "Its runs, timed or not, include those on the perfect crystal, and the semilocal search for the defect's structures."]}}